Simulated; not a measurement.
{"formula": "CuNi2Ti3(PO4)6", "space_group": "P1", "property": "magnetic ground state among collinear orders", "method": {"name": "r²SCAN+U (U = 3 eV on Cu, 2.4 eV on Ni and 1.4 eV on Ti)", "program": "dft", "known_error": "On oxides and halides with a U in our tests, it told rightly whether a magnet has a net moment or is an antiferromagnet in 158 of 184, missed measured ordered moments by 0.3 μB on average, and gave an order to 10 of 11 that really have none. Its competing phases and elements may have used any of our builds. Put on one zero, their energies agreed within 0.13 meV per atom in nine of ten, but about one magnetic run in fifty ended in another state."}, "notes": ["The moments are spins alone, and a site's is that within a sphere whose radius is about 0.4 of its atom's shortest bond.", "A label such as Ni2 counts that element's sites, in the structure's order.", "In our tests on ten oxides and oxychlorides of divalent Cu, the gap in r²SCAN with a U missed measured ones by 0.4 eV on average, and was from 1.0 too narrow to 0.4 too wide.", "Where Cu is beyond divalent, the gap and the moments can be false: r²SCAN with a U gave both to LaCuO₃, whose films are paramagnetic metals (Wang et al., arXiv:2504.07369, 2025).", "With a U, an order of the d orbitals can distort a crystal far more than it really does."], "caution": "Some of these results are doubtful; see the notes after them.", "values": {"magnetic_order": "ferromagnetic", "kind_of_order_is_decided_in_this_method": false, "net_moment_μB_per_formula_unit": 5.0, "magnetisation_T": 0.14, "site_moments_μB": {"Cu": 0.81, "Ni2": 1.76, "Ni1": 1.76, "O5": 0.04, "O18": 0.06, "O3": 0.03}, "list_of_orders": [{"order": "spins opposed in none of the Cu–Ni2 pairs at 2.85 Å, all of the Cu–Ni1 pairs at 4.95 Å, all at 4.99 Å and none of the Ni1–Ni2 pairs at 5.97 Å", "energy_meV_per_magnetic_atom": -0.9}, {"order": "spins opposed in none of the Cu–Ni2 pairs at 2.85 Å, none of the Cu–Ni1 pairs at 4.95 Å, none at 4.99 Å and all of the Ni1–Ni2 pairs at 5.97 Å", "energy_meV_per_magnetic_atom": -0.9}, {"order": "spins opposed in none of the Cu–Ni2 pairs at 2.85 Å, half of the Cu–Ni1 pairs at 4.95 Å, none at 4.99 Å and none of the Ni1–Ni2 pairs at 5.97 Å", "energy_meV_per_magnetic_atom": -0.8}, {"order": "parallel spins", "energy_meV_per_magnetic_atom": 0}, {"order": "Cu opposed to Ni (spins opposed in all of the Cu–Ni2 pairs at 2.85 Å, all of the Cu–Ni1 pairs at 4.95 Å, all at 4.99 Å and none of the Ni1–Ni2 pairs at 5.97 Å)", "energy_meV_per_magnetic_atom": 0.1}]}, "structure": {"cell": {"a": 8.351, "b": 8.369, "c": 8.441, "alpha": 61.26, "beta": 60.98, "gamma": 61.68}, "sites": [["Cu", "1a", 0, 0, 0], ["Ni", "1a", 0.3601, 0.3624, 0.3524], ["Ni", "1a", 0.8618, 0.8658, 0.8522], ["Ti", "1a", 0.2132, 0.2173, 0.2041], ["Ti", "1a", 0.5057, 0.506, 0.4946], ["Ti", "1a", 0.7162, 0.7198, 0.7084], ["P", "1a", 0.1073, 0.81, 0.3966], ["P", "1a", 0.3137, 0.6097, 0.8962], ["P", "1a", 0.3998, 0.1085, 0.8063], ["P", "1a", 0.6098, 0.9113, 0.3057], ["P", "1a", 0.8097, 0.4067, 0.0952], ["P", "1a", 0.9052, 0.317, 0.5972], ["O", "1a", 0.0461, 0.8304, 0.2484], ["O", "1a", 0.1055, 0.3052, 0.4377], ["O", "1a", 0.1212, 0.7616, 0.8936], ["O", "1a", 0.1766, 0.9773, 0.3426], ["O", "1a", 0.2418, 0.0457, 0.8432], ["O", "1a", 0.2678, 0.6123, 0.4284], ["O", "1a", 0.3009, 0.4504, 0.0942], ["O", "1a", 0.3561, 0.1783, 0.9671], ["O", "1a", 0.3847, 0.5243, 0.7393], ["O", "1a", 0.4273, 0.2684, 0.6073], ["O", "1a", 0.4491, 0.1081, 0.2913], ["O", "1a", 0.4747, 0.6806, 0.8532], ["O", "1a", 0.5294, 0.7533, 0.3619], ["O", "1a", 0.5995, 0.9502, 0.7966], ["O", "1a", 0.6115, 0.4324, 0.2599], ["O", "1a", 0.6716, 0.8667, 0.4708], ["O", "1a", 0.753, 0.38, 0.5085], ["O", "1a", 0.7703, 0.9136, 0.113], ["O", "1a", 0.8026, 0.608, 0.9388], ["O", "1a", 0.8353, 0.2586, 0.0292], ["O", "1a", 0.8568, 0.4825, 0.663], ["O", "1a", 0.9027, 0.1251, 0.7505], ["O", "1a", 0.9467, 0.8074, 0.5956], ["O", "1a", 0.9768, 0.3547, 0.1625]], "relaxed_in": "r²SCAN+U (U = 3 eV on Cu, 2.4 eV on Ni and 1.4 eV on Ti)", "starting_structure": "a calculated one from the Materials Project"}, "ground_state": {"method": "r²SCAN+U", "program": "dft", "energy_above_hull_meV_per_atom": 36}, "notes_on_the_results": {"notes": ["By their coarse meshes of k-points, the list's energies can be several meV off.", "The crystal's relaxation began in space group R3 with 36 atoms in the primitive cell, and didn't keep that symmetry.", "The magnetic order is undecided, since the lowest states are too close to rank with confidence. One of them has opposed spins and no net moment, and the values are for another.", "No state is clearly lower than this one, of those found from 33 collinear starts. The list's distances and energies, per Cu or Ni atom, are from rougher runs with fewer k-points, on the structure relaxed from parallel spins. With the full k-points, and relaxed only where that promised a gain, the best other state lies 0.9 meV per Cu or Ni atom lower. That is so slight that parallel spins are shown by convention. The list leaves out further states, from −0.7 up.", "The electrons with a U may settle in several states, and this is the lowest that a search found in this cell. The orbitals with a U have less symmetry than the starting structure, and the atoms were free to follow. A run that starts from free atoms' orbitals, with high parallel spins, ends instead in a metal. That lies 15 meV per atom above the lowest state that a search of the orbitals finds, with both on a starting guess that a learned potential had relaxed and DFT hadn't."]}}